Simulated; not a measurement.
{"formula": "NaCd2InTe4", "space_group": "I-42m", "property": "electric field gradients and quadrupole couplings", "method": {"name": "r²SCAN+rVV10", "program": "dft", "known_error": "In our tests on 74 crystals, 83 quadrupole couplings of various elements lay typically 10% from the measured ones, and within 25% four times in five, though small ones can be far off."}, "notes": ["The gradients are for atoms at rest. Vzz is the tensor's principal value of largest size. A coupling is the size of eQVzz/h, for the isotope's tabulated quadrupole moment Q (Stone, IAEA, INDC(NDS)-0833, 2021).", "Spin–orbit coupling is left out, which can move the gradients at and beside In and Te. In our tests it moved some heavy elements' by next to nothing, and Bi's in Bi₂Se₃ by over half.", "The remaining notes are on the crystal's structure and ground state.", "The gap in r²SCAN+rVV10 is typically 20 to 30% too narrow, by our tests.", "With spin–orbit coupling a gap in r²SCAN+rVV10 is usually too narrow, so it needn't be nearer the real one than the gap without."], "structure": {"cell": {"a": 6.732, "c": 12.715}, "sites": [["Na", "2a", 0, 0, 0], ["Cd", "4d", 0, 0.5, 0.25], ["In", "2b", 0, 0, 0.5], ["Te", "8i", 0.238, 0.238, 0.3716]], "relaxed_in": "r²SCAN+rVV10", "starting_structure": "a calculated one, made by putting other elements into a structure from the Materials Project or the Crystallography Open Database and relaxing it with the learned potential PET-OMat"}, "values": {"sites": {"Na": {"Vzz_1e21_V_per_m2": 0.33, "asymmetry": 0.0, "isotope": "23Na", "quadrupole_coupling_size_MHz": 0.835, "highest_NQR_line_MHz": 0.418}, "Cd": {"Vzz_1e21_V_per_m2": 2.44, "asymmetry": 0.0}, "In": {"Vzz_1e21_V_per_m2": -1.35, "asymmetry": 0.0, "Vzz_axis": "along c", "isotope": "115In", "quadrupole_coupling_size_MHz": 25.2, "highest_NQR_line_MHz": 4.2}, "Te": {"Vzz_1e21_V_per_m2": -30.4, "asymmetry": 0.55}}}, "ground_state": {"method": "r²SCAN+rVV10", "program": "dft", "energy_above_hull_meV_per_atom": 27, "magnetic_order": "none"}, "notes_on_the_results": {"notes": ["By Löwdin's projections, In's p orbital along the axis of Vzz holds 0.60 electrons, and the two across it 0.57 each on average. These counts move charge from anions to cations, so they compare only between sites with like neighbours, and to about 0.03 electron. In our tests an imbalance of under 0.2 electron followed the gradient poorly."]}, "run_times": {"this_property": ["r²SCAN+rVV10 single point with electric field gradients (8 atoms, 147 k-points): 36 s on 4 vCPUs (Intel Xeon).", "r²SCAN+rVV10 single point (8 atoms, 147 k-points): 45 s on 4 vCPUs (Intel Xeon).", "Together these used 5.4 vCPU-minutes."]}}